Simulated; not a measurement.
{"formula": "Mg4AgAu3", "space_group": "R-3m", "property": "Bader charges", "method": {"name": "r²SCAN, with Bader's analysis of the density", "program": "our DFT code", "known_error": "In our tests on over 100 crystals, our DFT code's and VASP's mean charges of an element differed by 0.01 e in the median, and by about 0.3 e at most, in perchlorates, where our DFT code's match a calculation with all the electrons."}, "notes": ["Sites are numbered by element in the order of the structure's list, and are given only where an element's atoms differ by 0.05 e or more.", "A Bader charge is not an oxidation state: in a salt it's usually smaller, and in an alloy it also counts how the atoms share the space.", "Our own script averages the atoms' charges, and gives any maximum of the density on a bond between two like atoms of a non-metal or metalloid to those atoms.", "Electrons between the atoms, as in an electride, count as an atom's unless the density has a maximum there.", "The values leave out spin–orbit coupling."], "values": {"mean_charges_e": {"Mg": 1.61, "Ag": -0.97, "Au": -1.82}, "charges_of_unlike_sites_e": {"Au1": -1.75, "Au2": -1.85}, "mean_basin_volumes_Å3": {"Mg": 5.8, "Ag": 25.1, "Au": 30.9}}, "structure": {"cell": {"a": 4.632, "c": 22.748}, "sites": [["Mg", "6c", 0, 0, 0.1271], ["Mg", "6c", 0, 0, 0.3771], ["Ag", "3a", 0, 0, 0], ["Au", "3b", 0, 0, 0.5], ["Au", "6c", 0, 0, 0.2537]], "relaxed_in": "r²SCAN", "starting_structure": "a calculated one from the Alexandria database"}, "ground_state": {"method": "r²SCAN", "program": "our DFT code", "energy_above_hull_meV_per_atom": 1, "magnetic_order": "none"}, "run_times": {"this_property": ["Our DFT code, r²SCAN single point with Bader charges (8 atoms, 784 k-points): 21 s on 4 vCPUs (AMD EPYC)."]}}